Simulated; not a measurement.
{"formula": "Ce4Pd10In21", "space_group": "C2/m", "property": "a calculation that gave no result", "of": {"calculation": "a calculation of field gradients", "settings": {"element": "In", "spin_orbit": false}}, "method": {"name": "a calculation of field gradients, for the crystal as relaxed in r²SCAN", "program": "dft"}, "notes": ["The remaining notes are on the crystal's structure and ground state.", "r²SCAN leaves the 4f electron of trivalent Ce at the Fermi level, which can make an insulator a metal. A partly filled 4f shell has several states in r²SCAN, and a calculation can end in one that is up to 0.1 eV per atom above the lowest.", "r²SCAN can give a metal moments that are too large, or that the real one lacks, and can choose the wrong order."], "caution": "The crystal's structure or ground state is in some doubt; see the notes after the results.", "structure": {"cell": {"a": 23.32, "b": 4.542, "c": 17.302, "beta": 124.64}, "sites": [["Ce", "4i", 0.2712, 0, 0.6749], ["Ce", "4i", 0.379, 0, 0.1688], ["Pd", "4i", 0.0054, 0, 0.687], ["Pd", "4i", 0.154, 0, 0.3881], ["Pd", "4i", 0.2499, 0, 0.8848], ["Pd", "4i", 0.3649, 0, 0.3953], ["Pd", "4i", 0.4756, 0, 0.8898], ["In", "2a", 0, 0, 0], ["In", "4i", 0.0424, 0, 0.8687], ["In", "4i", 0.1015, 0, 0.4968], ["In", "4i", 0.1153, 0, 0.2044], ["In", "4i", 0.1296, 0, 0.697], ["In", "4i", 0.2018, 0, 0.0013], ["In", "4i", 0.2498, 0, 0.2065], ["In", "4i", 0.2994, 0, 0.4963], ["In", "4i", 0.384, 0, 0.9477], ["In", "4i", 0.436, 0, 0.7039], ["In", "4i", 0.4908, 0, 0.4073]], "relaxed_in": "r²SCAN", "starting_structure": "a measured one from the Crystallography Open Database"}, "ground_state": {"method": "r²SCAN", "program": "dft", "energy_above_hull_meV_per_atom": 0, "magnetic_order": "ferrimagnetic", "kind_of_order_is_decided_in_this_method": false}, "notes_on_the_results": {"notes": ["The electrons settled in another state when they were calculated again.", "The remaining notes are on the crystal's structure and ground state.", "The magnetic order is undecided, since the lowest states are too close to rank with confidence.", "In its magnetic order, a distortion shifts atoms by up to 0.02 Å, which is averaged out in the structure that is given."]}, "run_times": {"this_calculation": ["r²SCAN single point with electric field gradients, with its SCF unconverged, 7 runs (35 atoms, spin-polarised): from 14 min (81 k-points) to 2.1 h (144 k-points) on 16 vCPUs, summing to 5.7 h.", "r²SCAN single point with electric field gradients, 4 runs (35 atoms, spin-polarised): from 37 min (81 k-points) to 2.4 h (144 k-points) on 32 vCPUs (Intel Xeon), summing to 4.8 h.", "Together these used 246 vCPU-hours."]}}